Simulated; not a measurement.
{"formula": "Mg4Ta3NbN8", "space_group": "R-3m", "property": "relaxed structure and formation energy", "method": {"name": "r²SCAN", "program": "dft", "known_error": "On compounds other than oxides and halides in our tests, it missed measured formation enthalpies by 0.06 eV per atom and volumes by 1.6% on average. Its competing phases and elements may have used any of our builds. Put on one zero, their energies agreed within 0.13 meV per atom in nine of ten, but about one magnetic run in fifty ended in another state."}, "notes": ["A learned potential took the relaxation's first steps, and DFT finished it. No distortion of lower symmetry was looked for, except any that an order of spins or orbitals brings, so the crystal may be unstable against one.", "The values with spin–orbit coupling rest on a further run, with no atom moved. All the others leave it out.", "The hull is built from a list of measured and predicted phases of these elements, in the same method. Most of those were relaxed by a learned potential and then loosely by DFT, which in a few left the potential's cell as it was.", "In our tests the cohesive energies of 22 transition metals missed by 0.4 eV per atom on average, and a compound carries its elements' errors in proportion.", "The states at the Fermi level are averaged over about 0.1 eV.", "A label such as Mg1 counts that element's sites, in the structure's order.", "The formation energy is relative to hcp Mg, bcc Ta, bcc Nb and N₂ molecules.", "Our list of phases has no other structure of this formula, so none was compared."], "values": {"formation_energy_eV_per_atom": -1.261, "energy_above_hull_meV_per_atom": 99, "cohesive_energy_eV_per_atom": 5.98, "band_gap_eV": 0.0, "states_at_fermi_level_per_eV_per_atom": 0.28, "unenhanced_sommerfeld_coefficient_mJ_per_K2_per_mol_of_atoms": 0.66, "density_g_per_cm3": 8.44, "volume_Å3_per_atom": 10.39, "magnetic_order": "none", "formation_energy_with_spin_orbit_eV_per_atom": -1.257, "band_gap_with_spin_orbit_eV": 0.0, "states_at_fermi_level_with_spin_orbit_per_eV_per_atom": 0.28, "dimensions_of_bonding": 3, "is_polar": false, "nearest_neighbours_Å": {"Ta–N": 2.16, "Mg–N": 2.18, "Nb–N": 2.18}, "neighbours": {"Mg1": "6 N at 2.18 Å [MgN₆ octahedron]", "Mg2": "6 N at 2.21 Å [MgN₆ octahedron]", "Ta": "6 N at 2.16 Å, 4 Ta at 3.05 Å and 2 Nb at 3.05 Å [TaN₆ octahedron]", "Nb": "6 N at 2.18 Å and 6 Ta at 3.05 Å [NbN₆ octahedron]", "N1": "3 Ta at 2.16 Å and 3 Mg at 2.21 Å", "N2": "2 Ta at 2.16 Å, 1 Nb at 2.18 Å and 3 Mg (1 at 2.18 and 2 at 2.21 Å)"}, "shortest_distances_of_other_pairs_Å": {"Mg–Mg": 3.05, "Mg–Ta": 3.13, "Mg–Nb": 3.13}, "lowest_mixture_of_other_formulas": [{"formula": "Mg2TaN3", "space_group": "C2/m", "share_of_atoms": 0.5, "formation_energy_eV_per_atom": -1.323, "structure_is_by_analogy": true}, {"formula": "MgTa2N3", "space_group": "P6_3/mcm", "share_of_atoms": 0.312, "formation_energy_eV_per_atom": -1.404, "structure_is_from": "the Materials Project"}, {"formula": "MgNb2N3", "space_group": "P6_3/mcm", "share_of_atoms": 0.188, "formation_energy_eV_per_atom": -1.381, "structure_is_from": "our own calculations"}], "energy_above_that_mixture_meV_per_atom": 99}, "structure": {"cell": {"a": 6.095, "c": 15.497}, "sites": [["Mg", "3a", 0, 0, 0], ["Mg", "9e", 0.5, 0, 0], ["Ta", "9d", 0.5, 0, 0.5], ["Nb", "3b", 0, 0, 0.5], ["N", "6c", 0, 0, 0.2472], ["N", "18h", 0.1648, 0.8352, 0.0853]], "relaxed_in": "r²SCAN", "before_relaxation": {"source": "a calculated one from the Alexandria database", "space_group": "R-3m", "cell": {"a": 6.132, "c": 15.637}, "sites": [["Mg", "3a", 0, 0, 0], ["Mg", "9e", 0.5, 0, 0], ["Ta", "9d", 0.5, 0, 0.5], ["Nb", "3b", 0, 0, 0.5], ["N", "6c", 0, 0, 0.2472], ["N", "18h", 0.1643, 0.8357, 0.0851]]}}, "notes_on_the_results": {"notes": ["Through its 6 N, Mg1 shares edges with 6 Mg and 6 Ta, and corners with 6 Nb. Through its 6 N, Mg2 shares edges with 6 Mg, 4 Ta and 2 Nb, and corners with 6 Ta. Through its 6 N, Ta shares edges with 6 Mg, 4 Ta and 2 Nb, and corners with 6 Mg. Through its 6 N, Nb shares edges with 6 Mg and 6 Ta, and corners with 6 Mg.", "No lower state came from starting with parallel or opposed spins."]}, "run_times": {"relaxation_and_ground_state": ["The learned potential PET-MAD, first guess at the structure, which DFT may not use (16 atoms): 12 s on 4 vCPUs (Intel Xeon).", "r²SCAN single point, 5 runs (16 atoms): from 8 s (6×6×6 k-mesh, light settings) to 17 s (6×6×6 k-mesh, spin-polarised, light settings) on 4 vCPUs (Intel Xeon), summing to 71 s.", "r²SCAN single point, 4 runs: from 10 s to 21 s (both of those: 32 atoms, 108 k-points, spin-polarised, light settings) on 16 vCPUs (AMD EPYC), summing to 60 s.", "r²SCAN relaxation, 2 runs (16 atoms): 6 s (6×6×6 k-mesh, 5 steps) and 16 s (11×11×11 k-mesh, 4 steps) on 16 vCPUs (AMD EPYC).", "r²SCAN single point with band energies (16 atoms, 320 k-points, bands at 162 k-points): 15 s on 16 vCPUs (AMD EPYC).", "r²SCAN single point with density of states (16 atoms, 5×5×5 k-mesh, 10×10×10 k-mesh for the density of states): 10 s on 16 vCPUs (AMD EPYC).", "r²SCAN+SOC single point with density of states (16 atoms, 5×5×5 k-mesh, 10×10×10 k-mesh for the density of states): 24 s on 16 vCPUs (AMD EPYC).", "Together these used 40 vCPU-minutes."]}}